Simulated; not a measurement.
{"formula": "In4Sn2Bi5", "space_group": "C2/m", "property": "orbital make-up of the electronic states", "method": {"name": "r²SCAN+rVV10, with Löwdin's projections of the states", "program": "our DFT code", "known_error": "In our tests on 61 crystals, our DFT code and VASP agreed within 0.05 eV on a centre and 1 point on a share nine times in ten, but another choice of orbitals often changes a share by 10 to 60% of itself, and typically moves a centre by 0.1 eV, or by 0.3 for an early metal's d and 0.7 for a metal's p."}, "notes": ["Our DFT code projects the states on free atoms' orbitals, made orthogonal by Löwdin's method, and our own script averages over energy, so counts and shares are approximate.", "A shell's centre is the mean energy of the middle 80% of its filled states, over all its element's atoms, and its marks are the means around their 10% and 90% points. Its count includes its share of the bonds, so a formally empty shell has one too.", "Energies are from the Fermi level, and states are counted down to −17 eV. A shell may have gaps between its marks, so its centre is a mean and needn't be a level. Weight in a distant band can pull a mark far out, and the centre too.", "Densities of states are of both spins, and are converged to about 5%, except beside narrow peaks and in dips. Those at the Fermi level are averaged over about 0.1 eV, so beside a steep edge they take in its tail.", "The rest of the states lies in shells that aren't named, such as most elements' outer s, or in no orbital, as between the atoms.", "These states are calculated without spin–orbit coupling, which would split Bi 6p, In 5p and Sn 5p."], "caution": "The crystal's structure or ground state is in some doubt; see the notes after the results.", "structure": {"cell": {"a": 9.415, "b": 8.496, "c": 8.909, "beta": 107}, "sites": [["In", "4i", 0.258, 0, 0.3777], ["In", "4i", 0.3437, 0, 0.06], ["Sn", "4i", 0.2958, 0, 0.7215], ["Bi", "2a", 0, 0, 0], ["Bi", "8j", -0.0233, 0.2345, 0.2922]], "relaxed_in": "r²SCAN+rVV10", "starting_structure": "a calculated one from the Alexandria database"}, "values": {"filled_shells": {"In 5s": {"electrons_per_atom": 1.4, "centre_eV": -4.85, "lower_mark_eV": -8.4, "upper_mark_eV": -1.2}, "In 5p": {"electrons_per_atom": 1.7, "centre_eV": null, "lower_mark_eV": null, "upper_mark_eV": -0.7}, "Sn 5s": {"electrons_per_atom": 1.5, "centre_eV": -6.88, "lower_mark_eV": -9.7, "upper_mark_eV": -2.1}, "Sn 5p": {"electrons_per_atom": 2.4, "centre_eV": -3.01, "lower_mark_eV": null, "upper_mark_eV": -0.7}, "Bi 6s": {"electrons_per_atom": 1.8, "centre_eV": -10.72, "lower_mark_eV": -12.2, "upper_mark_eV": -5.4}, "Bi 6p": {"electrons_per_atom": 3.1, "centre_eV": -2.57, "lower_mark_eV": -6.4, "upper_mark_eV": -0.6}}, "states_at_the_fermi_level_per_eV_per_atom": 0.4, "mean_states_per_eV_per_atom_in_ranges_from_the_fermi_level": {"−1.5 to 0 eV": 0.54, "−0.3 to 0 eV": 0.45, "0 to 0.3 eV": 0.44, "0 to 1.5 eV": 0.45}, "shares_at_the_fermi_level_percent": {"Bi 6p": 47, "In 5p": 20, "Sn 5p": 12, "In 5s": 10, "Bi 6s": 4, "Sn 5s": 4, "the rest": 2}, "states_at_the_fermi_level_per_eV_per_atom_of_its_element": {"In 5s": 0.11, "In 5p": 0.22, "Sn 5s": 0.08, "Sn 5p": 0.28, "Bi 6s": 0.037, "Bi 6p": 0.42}}, "ground_state": {"method": "r²SCAN+rVV10", "program": "our DFT code", "energy_above_hull_meV_per_atom": 101, "magnetic_order": "none"}, "notes_on_the_results": {"notes": ["Part of In 5p lies far down, among the s bands, which pull its lower mark down to −11.2 eV, and can pull its centre too, which comes out at −3.90 eV, so neither is given as a value.", "Part of Sn 5p lies far down, among the s bands, which pull its lower mark down to −8.4 eV, so that isn't given as a value.", "Within 1.5 eV of the Fermi level the density of states, per eV and atom and averaged over about 0.1 eV, is highest (0.62) at −1.35 eV. Within 1.5 eV of the Fermi level it is lowest (0.37) at +0.30 eV.", "The remaining notes are on the crystal's structure and ground state.", "The crystal's relaxation moved far from the starting structure."]}, "run_times": {"this_property": ["Our DFT code, r²SCAN+rVV10 single point with density of states (11 atoms, 144 k-points, 968-point k-mesh for the density of states): 32 s on 16 vCPUs (AMD EPYC)."]}}